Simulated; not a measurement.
{"formula": "Mn2CoAl", "space_group": "P4mm", "property": "magnetocrystalline anisotropy and orbital moments", "method": {"name": "r²SCAN with spin–orbit coupling, in the projected form, by second variation, summed by tetrahedra", "program": "dft", "known_error": "On 20 ferromagnetic metals in our tests, given their measured structures and orders, it had the measured easy direction for 16 and the anisotropy constant within a factor of two for 10, but another order can reverse its sign. r²SCAN has no unique form for spins that can tilt. On 60 random magnets with small cells, in the DFT code but with smearing, older PAW data and coarser k-meshes, the spin–orbit part in its multicollinear form, which we trust less, differed from the projected form's by a median of 21%, and had the other sign for 6. In the projected form, second variation came within 10% of self-consistent runs for 56 of the 58 of those that had both."}, "notes": ["These values belong to the calculated collinear order, which may well not be the real one, and another order would have others.", "The anisotropy is for 0 K, and includes the dipolar energy. We haven't tested the orbital moments against measurements.", "The remaining notes are on the crystal's structure and ground state.", "r²SCAN puts the magnetic metals Cr, Fe and Co too low in energy beside many of their compounds, so one that has been made can seem unstable, most of all where that element is among its competing phases.", "r²SCAN can give a metal moments that are too large, or that the real one lacks, and can choose the wrong order.", "r²SCAN's large moments on Mn made several metals' volumes over 5% too large in our tests."], "caution": "The crystal's structure or ground state is in some doubt; see the notes after the results.", "structure": {"cell": {"a": 2.963, "c": 5.829}, "sites": [["Mn", "1a", 0, 0, 0], ["Mn", "1b", 0.5, 0.5, 0.2563], ["Co", "1a", 0, 0, 0.4937], ["Al", "1b", 0.5, 0.5, 0.7214]], "relaxed_in": "r²SCAN", "starting_structure": "a calculated one from the Alexandria database"}, "values": {"anisotropy_constant_MJ_per_m3": -0.11, "anisotropy_energy_meV_per_magnetic_atom": -0.011, "easy_plane_at_right_angles_to": "c", "direction_is_clear_of_the_k_point_error": true, "field_that_turns_it_out_of_the_plane_T": 0.69, "spin_magnetisation_T": 0.38, "orbital_moments_μB": {"spins along c": {"Mn1": 0.025, "Mn2": 0.011, "Co": 0.042}, "spins along a": {"Mn1": 0.016, "Mn2": 0.01, "Co": 0.048}}}, "measured": ["Measured on Mn2CoAl (inverse Heusler, F-43m): saturation moment per atom 0.487 μB (arc-melted).", "Measured on Mn2CoAl (inverse Heusler, F-43m): saturation moment per atom 0.5 μB."], "ground_state": {"method": "r²SCAN", "program": "dft", "energy_above_hull_meV_per_atom": 37, "magnetic_order": "ferrimagnetic"}, "notes_on_the_results": {"notes": ["In the calculated order, spins are parallel out to 2.51 Å, and opposed in all of the Mn1–Mn2 pairs at 2.57 Å and in all of the Co–Mn1 pairs at 2.88 Å. An element's sites are numbered as they come in the structure. The real crystal's pattern can be another.", "Spin–orbit coupling is added to the collinear state by second variation. In r²SCAN the spin moments within atomic spheres are Mn1 −3.18, Mn2 3.46, Co 1.46 μB. The magnetic atoms are taken to be those of Mn1, Mn2 and Co.", "The spins lie in the plane at right angles to c. Along c they cost 0.0112 meV per magnetic atom more, so K = −0.105 MJ/m³, to within about 0.032 from the k-points and how they are summed.", "In meV per magnetic atom, the energy along a less that along c is made of +0.065 from spin–orbit coupling in second variation with smearing, +0.003 from removing the smearing and −0.080 from the dipolar fields between the atoms (without a sample's shape). Half the change in each element's spin–orbit energy is Mn +0.056, Co +0.008, Al +0.000. That splits what two elements cause together equally between them, and would add up to the first part if second order were exact.", "Orbital moments are means over a site's atoms, projected on orthogonalised (Löwdin) atomic orbitals, in second variation, and positive where parallel to the atom's spin.", "As a magnet it has no easy axis, and so no magnetic hardness.", "The dipolar part is summed over the spin density of the run without spin–orbit coupling. It leaves out each atom's field on itself, taking an atom to be all the points that lie nearest to it. With touching spheres as the atoms, it would be −0.077 meV per magnetic atom, in place of −0.080.", "In its projected form, r²SCAN sees the spin density only along the direction that is being tested, so a tilt of the spins away from that direction has no exchange field.", "The finest k-mesh has 31,941 points. The directions' energies are summed on it by tetrahedra, which have no smearing but converge more slowly with the k-mesh. The density, the spin and orbital moments and the elements' shares have a Gaussian smearing of 0.1 eV. The PAW data and the cutoff, of 561 eV, are the defaults of the DFT code.", "The remaining notes are on the crystal's structure and ground state.", "The crystal lies 37 meV per atom above another structure of this formula, one from our own calculations in space group Fm-3m.", "Another structure of this formula, one from the Materials Project in space group F-43m, lies 8 meV per atom below the crystal."]}, "run_times": {"this_property": ["r²SCAN single point (4 atoms, 1,183 k-points, spin-polarised): 16 s on 4 vCPUs (Intel Xeon).", "NumPy and SciPy, dipolar sum over the spin density: 2 s on 4 vCPUs (Intel Xeon).", "r²SCAN single point with force-theorem magnetic anisotropy, continued from the converged state, 2 runs (4 atoms, 1,183 k-points, spin-polarised): 2.5 min (9,464-point k-mesh for the non-self-consistent bands) and 5.0 min (31,941-point k-mesh for the non-self-consistent bands) on 4 vCPUs (Intel Xeon).", "Together these used 31 vCPU-minutes."]}}